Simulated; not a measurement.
{"property": "binding of a point defect to a dislocation", "host": "SiC", "host_structure": "zinc-blende", "dislocation": "30° Shockley partial", "burgers_vector": "1/6⟨112⟩, 1.78 Å long", "line": "⟨110⟩", "glide_plane": "{111}", "core": "C core", "form": "glide set, with its core atoms paired along the line", "defect": "B in place of C", "series": ["Substitutes for C, and its vacancy, at the 30° Shockley partial (C core) in 3C-SiC, by defect", "B in place of C at the dislocations of 3C-SiC, by dislocation"], "definition": "The defect's energy in the perfect crystal less that at its best place found at the core, each over the same cell without it, so that a positive value means attraction. The defect is defined by the atoms added and removed, and may take any shape. The main value has the Fermi level at the middle of each method's own gap, and on each side the charge that HSE06 makes stable there, among those found. The cores' own bands keep their filling.", "cell": "A periodic cell of 576 atoms, 12.3 Å long along the line, has two straight dislocations of opposite sign, joined by a ribbon of intrinsic stacking fault. Each lies 15 Å from the nearest other, and the cell was strained to cancel its mean stress, except along the line. The two cores are chemically unlike. One dislocation takes the defect.", "method": "Plane-wave PAW DFT in our DFT code, at 0 K, with no vibrations or spin–orbit coupling. Every run has a cutoff of 330 eV (the middle of its fade, and below the program's default for many elements) and Gaussian smearing of 0.01 eV. r²SCAN relaxed the structures, at its own lattice. The values in HSE06 and a dielectric-dependent r²SCAN hybrid (15.3% exact exchange, which is 1/ε∞ in r²SCAN) are single points on those. Each supercell's energy follows our DFT code's search for lower electronic states, magnetic ones included. The reference is a perfect supercell of 576 atoms with the same length along the line. Forces are under 0.02 eV/Å, at the k-point (¼, ¼, ¼). Charged cells have Kumagai and Oba's correction, with r²SCAN's static permittivity (a mean of 9.8), and the two cells are aligned by the potential at the atoms farthest from the cores. A charge counts only where our own test finds its carriers bound to the defect, and not spread through the cell or along a core. A carrier that only a hybrid's own relaxation would trap is missed.", "search": "At the core the learned potential PET-MAD made 62 relaxations, from unlike sites and from random leaps. At each charge of the main search another learned potential relaxed 41 starts. DFT relaxed 22 structures: the lowest of those and some sites picked for their strain or bonding, and at other charges its own lowest and some with a bond opened. The perfect crystal was searched likewise, with 6 in DFT.", "known_errors": "This kind of calculation missed its small check against measurements. In Si, r²SCAN binds neutral O 44% and neutral B 90% more strongly than measured, and neutral Au 53% more weakly, though measurements average over sites. A weaker check of sites, mostly against images of nitride alloys, passed with 9 of 10: in eight cases in GaN, AlN and diamond (four from one experiment) r²SCAN puts the solute on the observed side of the core, as its size alone would, and in GaN it picks the dislocation that gathers more Al, but not the one that gathers more Mg. Binding energies in other hosts, and the charge levels, are unchecked. In 15 repeats, a cell with 1.8 times the atoms changed r²SCAN's binding by 0.025 eV (3%) on average, and by up to 0.08 eV (20%) for a charged dopant in GaAs. In 5, a longer line changed it by 0.016 eV (1%) on average. In 29 random cases, two searches from different seeds, one twice as wide and neither with exchanges of atoms, gave main values within 0.05 eV in 25. For a vacancy and an interstitial in SiC they differed by 0.6 and 0.7 eV (19 and 66%). In 6 cases the energy at some charge differed by over 0.1 eV, so the other charges and the levels are less sure. On 67 bindings in 14 semiconductors, r²SCAN in VASP differed by 0.024 eV (2%) on average, and at most by 0.18 eV (43%), for Cu in InP. That leaves out five in which VASP ended in another spin state, and those in which it gave no value. In 58 tests of r²SCAN, PBEsol and RPBE on small cells, these settings gave forces within 0.5% of those at 600 eV with the default cores.", "charge": {"at_the_core": 0, "in_the_perfect_crystal": -1}, "binding_energy_eV": {"r²SCAN": 1.07, "HSE06": 1.12, "dielectric-dependent r²SCAN hybrid": 1.13}, "agreement": "All find attraction. They span 0.06 eV, or 5% of their mean size.", "by_charge": {"+3": {"r²SCAN at the core": "3 C at 1.56–1.77 Å, 0.0 μB, but not stable while the clean core is neutral, so the core itself may hold these carriers", "r²SCAN in the perfect crystal": "leaves holes in a band"}, "+2": {"r²SCAN at the core": "3 C at 1.57–1.77 Å, 1.0 μB, but not stable while the clean core is neutral, so the core itself may hold these carriers", "r²SCAN in the perfect crystal": "not calculated"}, "+1": {"r²SCAN at the core": "2 C + 2 Si at 1.70–2.11 Å, 0.0 μB", "r²SCAN in the perfect crystal": "4 Si at 1.92–1.98 Å, 2.0 μB", "binding_eV": {"r²SCAN": 1.91, "HSE06": 2.28}}, "0": {"r²SCAN at the core": "1 C + 3 Si at 1.70–2.12 Å, 1.0 μB", "r²SCAN in the perfect crystal": "4 Si at 1.92–1.99 Å, 1.0 μB", "binding_eV": {"r²SCAN": 1.51, "HSE06": 1.56}}, "−1": {"r²SCAN at the core": "1 C + 3 Si at 1.80–1.98 Å, 0.0 μB", "r²SCAN in the perfect crystal": "4 Si at 1.91 Å, 0.0 μB", "binding_eV": {"r²SCAN": 0.98, "HSE06": 0.96}}}, "charge_levels": {"about": "Transitions between the charges that count, in eV above the perfect crystal's valence edge, so with no shallow, hydrogen-like ones. HSE06 has only the charges that r²SCAN makes stable, or nearly so, in or near its gap, at the core or in the crystal. The core's are given only within the window in which the clean core stays neutral, as judged by the clean array's bands and by opening a bond to trap two carriers.", "r²SCAN": {"crystal's_gap": 1.72, "in_the_perfect_crystal": {"+1/0": 0.03, "0/−1": 0.42}, "window": [0.49, 1.72], "at_the_core": {"0/−1": 0.95}, "binding_eV_with_the_Fermi_level_at_the_window's_ends": [1.44, 0.98]}, "HSE06": {"crystal's_gap": 2.23, "in_the_perfect_crystal": {"+1/0": 0.13, "0/−1": 0.67}, "window": [0.53, 2.23], "at_the_core": {"+1/0": 0.85, "0/−1": 1.28}, "binding_eV_with_the_Fermi_level_at_the_window's_ends": [1.88, 0.96]}}, "by_place": {"about": "r²SCAN's binding at each unlike place that it relaxed, with the charge −1 there and in the perfect crystal.", "columns": ["x from the core's middle (Å)", "y", "the clean site's volume (% over the crystal's)", "nearest atoms", "binding (eV)"], "rows": [[-0.2, -0.5, -3.5, "1 C + 3 Si at 1.80–1.98 Å", 0.98], [-0.2, -0.5, -4.2, "1 C + 3 Si at 1.80–1.98 Å", 0.98], [-2.5, -0.4, 5.4, "4 Si at 1.93–1.95 Å", 0.53], [-1.5, 2.1, 7.1, "4 Si at 1.94–1.95 Å", 0.46], [7.5, 7.2, 0.2, "4 Si at 1.91 Å", 0.04, "between the dislocations"], [0.8, -3.0, -6.5, "4 Si at 1.85–1.90 Å", -0.5]]}, "structures_in_r²SCAN": {"about": "Of the main states. Atoms are given in Å from the guest, with z along the line, and at the core y normal to {111}. The crystal's nearest neighbours are 1.89 Å apart. A Löwdin charge depends on its basis, and suits only a comparison of the two places.", "clean_core": {"period_ang": 6.16, "in_6.16_ang_of_line": {"rings_of_3_4_5_or_7_atoms": {"5": 3}, "atoms_without_their_four_usual_neighbours": {"C bonded to 1 C and 3 Si": 2}}, "shortest_and_longest_bonds_ang": {"Si–C": [1.81, 1.98], "C–C": [1.74, 1.74]}, "least_and_greatest_bond_angle_deg": [89, 128]}, "at_the_core": {"ang_from_the_core's_middle": 0.5, "side": "the extra half-plane's (compressed)", "clean_site's_Voronoi_volume_percent_over_the_crystal's": -4.2, "clean_site's_neighbours": {"C": 1, "Si": 3}, "electron's_potential_energy_at_the_clean_site_over_the_far_atoms'_eV": -0.61, "nearest_atoms": "1 C + 3 Si at 1.70–2.12 Å", "ang_off_its_site": 0.17, "host_atoms_that_moved_over_0.3_bonds": 0, "Lowdin_charge_e": -0.58, "moment_added_to_the_cell_muB": 1.0, "guest's_Hirshfeld_moment_muB": 0.25, "atoms": ["B 0.00 0.00 0.00", "C 0.01 -0.03 1.70", "Si -1.65 0.85 -0.48", "Si 0.06 -1.85 -0.77", "Si 1.64 0.76 -1.11", "Si 1.64 0.75 1.90", "C 2.60 0.11 0.42", "C -2.61 0.17 0.99", "C 0.95 -2.54 0.69", "Si 0.03 -1.83 2.18", "Si -1.55 0.76 2.46", "C -1.74 -2.41 -0.70", "C -1.40 2.72 -0.25", "C -2.40 0.15 -2.14", "Si 2.65 -1.78 0.54", "Si -2.61 -1.73 0.86", "Si 0.45 3.24 0.01", "C 1.41 2.62 -1.45"]}, "in_the_perfect_crystal": {"nearest_atoms": "4 Si at 1.91 Å", "ang_off_its_site": 0.0, "host_atoms_that_moved_over_0.3_bonds": 0, "Lowdin_charge_e": -1.14, "moment_added_to_the_cell_muB": 0.0, "charge_correction_eV": 0.1, "atoms": ["B 0.00 0.00 0.00", "Si -0.90 0.64 1.56", "Si -0.90 0.64 -1.56", "Si 0.00 -1.91 0.00", "Si 1.80 0.64 0.00", "C 0.00 0.00 3.11", "C 0.00 0.00 -3.11", "C -1.80 -2.54 0.00", "C 0.90 -2.54 1.55", "C 2.70 0.00 1.55", "C 0.90 -2.54 -1.55", "C 2.70 0.00 -1.55", "C -2.70 0.00 1.56", "C 1.80 2.54 0.00", "C -0.90 2.54 1.56", "C -0.90 2.54 -1.56", "C -2.70 0.00 -1.56"]}}, "run_times": ["r²SCAN relaxation of the host alone in the dipole's cell, with a search for lower electronic states, in our DFT code (576 atoms): 290 s on 16 vCPUs (AMD EPYC).", "a search of a defect's sites and shapes, with the learned potential PET-MAD, 2 runs (576 atoms): 190 to 575 s each on 16 vCPUs (AMD EPYC, Intel Xeon).", "r²SCAN relaxation of the defect in the dipole's cell, with a search for lower electronic states, in our DFT code, 22 runs (576 atoms): 18 to 61 s each on one H100.", "relaxations with a learned potential, and not DFT, 9 runs (576 atoms): 6 to 14 s each on one shared H100.", "r²SCAN relaxation of the host after the guest has left, in the dipole's cell, with a search for lower electronic states, in our DFT code, 5 runs (576 atoms): 22 to 33 s each on one H100.", "HSE06 single point of the defect in the dipole's cell, with a search for lower electronic states, in our DFT code, 4 runs (576 atoms): 30 to 33 s each on one H100.", "HSE06 single point of the host alone in the dipole's cell, with a search for lower electronic states, in our DFT code (576 atoms): 27 s on one H200.", "r²SCAN relaxation of carriers that the clean core traps, in the dipole's cell, with a search for lower electronic states, in our DFT code, 2 runs (576 atoms): 24 to 25 s each on one H100.", "HSE06 single point of carriers that the clean core traps, in the dipole's cell, with a search for lower electronic states, in our DFT code (576 atoms): 36 s on one H100.", "dielectric-dependent r²SCAN hybrid single point of the defect in the dipole's cell, with a search for lower electronic states, in our DFT code (576 atoms): 55 s on one H100.", "dielectric-dependent r²SCAN hybrid single point of the host alone in the dipole's cell, with a search for lower electronic states, in our DFT code (576 atoms): 38 s on one H200.", "r²SCAN relaxation of the host alone in the perfect supercell, with a search for lower electronic states, in our DFT code (576 atoms): 245 s on 16 vCPUs (AMD EPYC).", "r²SCAN relaxation of the defect in the perfect supercell, with a search for lower electronic states, in our DFT code, 6 runs (576 atoms): 17 to 122 s each on one H100.", "HSE06 single point of the defect in the perfect supercell, with a search for lower electronic states, in our DFT code, 3 runs (576 atoms): 30 to 36 s each on one H100.", "HSE06 single point of the host alone in the perfect supercell, with a search for lower electronic states, in our DFT code (576 atoms): 29 s on one H200.", "dielectric-dependent r²SCAN hybrid single point of the defect in the perfect supercell, with a search for lower electronic states, in our DFT code (576 atoms): 38 s on one H100.", "dielectric-dependent r²SCAN hybrid single point of the host alone in the perfect supercell, with a search for lower electronic states, in our DFT code (576 atoms): 36 s on one H200."]}